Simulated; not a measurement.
{"formula": "Fe2(TeO3)Cl2", "space_group": "P2_1/m", "property": "orbital make-up of the electronic states", "method": {"name": "r²SCAN+U+rVV10 (U = 2.5 eV on Fe), with Löwdin's projections of the states", "program": "our DFT code", "known_error": "In our tests on eleven compounds of Cr to Ni, VASP's U, which acts on other orbitals than our DFT code's, gave the d states 1 to 9 points more of the valence edge, in one made the lowest empty state another band's, and moved the d states' centre up by up to 0.4 eV and the anion's p down by up to 0.6 in the five where those were compared, while another choice of orbitals often changes a share by 10 to 60% of itself."}, "notes": ["Our DFT code projects the states on free atoms' orbitals, made orthogonal by Löwdin's method, and our own script averages over energy, so counts and shares are approximate.", "A shell's centre is the mean energy of the middle 80% of its filled states, over all its element's atoms, and its marks are the means around their 10% and 90% points. Its count includes its share of the bonds, so a formally empty shell has one too.", "What a shell has below the lowest energy that is counted, as in the 2s bands of N, O and F, is left out, so its count can be short.", "Energies are from the valence-band top, and states are counted down to −12 eV, or −17 for Te 5s. A shell may have gaps between its marks, so its centre is a mean and needn't be a level. Weight in a distant band can pull a mark far out, and the centre too.", "The U lowers the filled states of the shell that it acts on and raises the empty ones, so these figures depend on its size.", "The shares of the highest filled and the lowest empty state are means over any states that are degenerate with them. Those within 0.3 eV can differ, since a flatter band nearby can outweigh that state.", "The rest of the states lies in shells that aren't named, such as most elements' outer s, or in no orbital, as between the atoms. Most metals' empty p shells aren't projected on, so their neighbours' counts and shares take in part of that weight.", "These states are calculated without spin–orbit coupling, which would split Te 5p.", "The remaining notes are on the crystal's structure and ground state.", "In our tests on oxides, the gap in r²SCAN with a U missed measured ones by 0.5 eV on average, and was about as often too wide as too narrow.", "r²SCAN+U+rVV10 can choose the wrong magnetic order, or give one to a crystal that really has none."], "caution": "The crystal's structure or ground state is in some doubt; see the notes after the results.", "values": {"filled_shells": {"Fe 3d": {"electrons_per_atom": 6.2, "centre_eV": -3.35, "lower_mark_eV": -5.8, "upper_mark_eV": -0.4}, "O 2p": {"electrons_per_atom": 5.1, "centre_eV": -4.01, "lower_mark_eV": -7.2, "upper_mark_eV": -1.6}, "Te 5s": {"electrons_per_atom": 1.4, "centre_eV": -9.12, "lower_mark_eV": -11.1, "upper_mark_eV": -2.1}, "Te 5p": {"electrons_per_atom": 1.9, "centre_eV": -5.24, "lower_mark_eV": -7.0, "upper_mark_eV": -1.9}, "Cl 3p": {"electrons_per_atom": 5.6, "centre_eV": -2.86, "lower_mark_eV": -5.2, "upper_mark_eV": -1.2}}, "shares_within_0.3_eV_of_the_valence_band_top_percent": {"Fe 3d": 84, "Cl 3p": 9, "O 2p": 4, "Te 5p": 1, "Te 5s": 1, "the rest": 1}, "shares_within_0.3_eV_of_the_conduction_band_bottom_percent": {"Te 5p": 46, "Fe 3d": 30, "O 2p": 8, "Cl 3p": 1, "the rest": 15}, "shares_of_the_highest_filled_state_percent": {"Fe 3d": 70, "Cl 3p": 15, "O 2p": 9, "Te 5s": 2, "Te 5p": 2, "the rest": 2}, "shares_of_the_lowest_empty_state_percent": {"Te 5p": 56, "Fe 3d": 15, "O 2p": 7, "Cl 3p": 2, "the rest": 19}}, "structure": {"cell": {"a": 5.141, "b": 6.732, "c": 8.122, "beta": 105.84}, "sites": [["Fe", "2a", 0, 0, 0], ["Fe", "2e", 0.2677, 0.25, 0.7886], ["O", "2e", 0.2695, 0.25, 0.0784], ["O", "4f", 0.2447, 0.5406, 0.8417], ["Te", "2e", 0.6047, 0.25, 0.2567], ["Cl", "2e", 0.1644, 0.25, 0.4853], ["Cl", "2e", 0.7492, 0.25, 0.7822]], "relaxed_in": "r²SCAN+U+rVV10 (U = 2.5 eV on Fe)", "starting_structure": "a guess, made by putting other elements into another crystal's structure, and relaxing or resizing it with learned potentials"}, "ground_state": {"method": "r²SCAN+U+rVV10", "program": "our DFT code", "energy_above_hull_meV_per_atom": 5, "magnetic_order": "antiferromagnetic"}, "notes_on_the_results": {"notes": ["The remaining notes are on the crystal's structure and ground state.", "The electrons with a U may settle in several states, and this is the lowest that a search found in this cell."]}, "run_times": {"this_property": ["Our DFT code, r²SCAN+U+rVV10 single point with density of states (32 atoms, 48 k-points, 378-point k-mesh for the density of states, spin-polarised): 12 min on 16 vCPUs (Intel Xeon)."]}}